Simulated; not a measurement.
{"formula": "Ag2GaAlTe4", "space_group": "I-4", "property": "surface energy and band edges", "of": {"face": "(1 0 1)", "terminations": ["Ag, with Te at 0.70 Å, Ag at 1.40 Å, Te at 2.21 Å and Ga at 2.80 Å beneath it as cut", "Te, with Al at 0.59 Å beneath it as cut"]}, "method": {"name": "r²SCAN+rVV10 on a slab, with HSE06 for the band edges that are marked so", "program": "dft", "known_error": "In our tests on ten faces, ionisation energies were on average 0.4 eV off in HSE06 and 0.8 in r²SCAN, and up to 1.1 and 1.7 too low (MgO), and seven faces' affinities 0.3 and 0.4 eV off on average, and up to 0.9 and 1.2; the surface energy is untested."}, "notes": ["The cut breaks 7.0 Ag–Te (2.77 to 2.78 Å) and 2.3 Al–Te (2.62 Å) bonds per nm², for the two new faces together.", "The slab's two sides differ, so its energy and stress are their means, and any pair of numbers is in the order of the terminations.", "The slab is bare and stoichiometric. A learned potential (PET-OMat) chose its cut and starting positions, from which r²SCAN+rVV10 relaxed it, with its middle held. A reconstruction may have been missed.", "The remaining notes are on the crystal's structure and ground state.", "r²SCAN+rVV10 puts Cu's and Ag's filled d levels too high, so such a compound's gap is typically 0.6 to 1.1 eV too narrow, and can close.", "With spin–orbit coupling a gap in r²SCAN+rVV10 is usually too narrow, so it needn't be nearer the real one than the gap without."], "caution": "Some of these results are doubtful; see the notes after them.", "structure": {"cell": {"a": 6.339, "c": 12.021}, "sites": [["Ag", "2a", 0, 0, 0], ["Ag", "2c", 0, 0.5, 0.25], ["Ga", "2b", 0, 0, 0.5], ["Al", "2d", 0, 0.5, 0.75], ["Te", "8g", 0.2305, 0.25, 0.6254]], "relaxed_in": "r²SCAN+rVV10", "starting_structure": "a calculated one from the Open Quantum Materials Database", "slab": {"atoms": 32, "thickness_A": 22.4, "surface_cell": {"a": 6.34, "b": 7.5, "gamma": 115.0}}}, "values": {"mean_surface_energy_J_per_m2": 0.46, "ionisation_energy_eV": [5.13, 5.31], "electron_affinity_eV": [3.93, 4.12], "ionisation_energy_hse06_eV": [5.37, 5.58], "electron_affinity_hse06_eV": [3.73, 3.93], "mean_tensile_surface_stress_averaged_over_directions_N_per_m": 0.1, "outer_atoms_move_out_from_slab_middle_A": [{"Ag": -1.06}, {"Te": -0.08}]}, "ground_state": {"method": "r²SCAN+rVV10", "program": "dft", "energy_above_hull_meV_per_atom": 1, "magnetic_order": "none"}, "notes_on_the_results": {"notes": ["Relaxing forms new Ag–Ag bonds of 2.94 Å.", "It moves Ag atoms by up to 1.3 Å, so the values are of a face that has rearranged, and may no longer end as it was cut.", "The values leave out spin–orbit coupling, which takes the crystal's gap from 1.19 to 1.02 eV, and can move both band edges.", "Another cut of this face gives 0.43 J/m², as the mean of its two sides."]}, "run_times": {"this_property": ["The learned potential PET-OMat, first guess at the structure, which DFT may not use (8 atoms): 8 s on 4 vCPUs (Intel Xeon).", "The learned potential PET-OMat, screening and relaxations of candidate slabs, 3 runs (at most 128 atoms): from 70 s (1 face) to 5.8 min (14 faces) on 16 vCPUs, summing to 8.5 min.", "r²SCAN+rVV10 single point, 19 runs: from 21 s (24 atoms, 9 k-points, cell with vacuum) to 3.1 min (64 atoms, 49 k-points, cell with vacuum) on 16 vCPUs (AMD EPYC), summing to 17 min.", "r²SCAN+rVV10 single point, 7 runs: from 10 s (8 atoms, 4×4×4 k-mesh) to 30 s (16 atoms, 36 k-points) on 4 vCPUs (AMD EPYC), summing to 2.2 min.", "r²SCAN+rVV10 relaxation in a fixed cell, 8 runs (cell with vacuum): from 28 s (24 atoms, 9 k-points, 4 steps) to 3.6 min (64 atoms, 9 k-points, 9 steps) on 16 vCPUs (AMD EPYC), summing to 8.7 min.", "r²SCAN+rVV10 single point with band energies, 4 runs (bands at 20 k-points, cell with vacuum): from 53 s (32 atoms, 12 k-points) to 4.3 min (64 atoms, 16 k-points) on 16 vCPUs (AMD EPYC), summing to 7.7 min.", "r²SCAN+rVV10 single point with band energies, 2 runs (8 atoms, bands at 1 k-point): 9 s (32 k-points) and 10 s (75 k-points) on 4 vCPUs (AMD EPYC).", "HSE06 single point with band energies (8 atoms, 75 k-points, bands at 4 k-points): 31 s on 16 vCPUs (AMD EPYC).", "HSE06 single point, 3 runs (24 atoms, 4 k-points, cell with vacuum): 6.2 to 13 min each on 16 vCPUs (AMD EPYC), summing to 29 min.", "HSE06 single point (48 atoms, 4 k-points, cell with vacuum): 39 min on 32 vCPUs (AMD EPYC).", "Together these used 40 vCPU-hours.", "These runs were for 5 cuts of its faces together."]}}